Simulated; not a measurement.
{"formula": "Rb6CdF8", "space_group": "Fm-3m", "property": "effective masses", "method": {"name": "r²SCAN without spin–orbit coupling or phonons, as the bare bands' conductivity masses, averaged over each edge's carriers at 300 K", "program": "The DFT code and BoltzTraP2 26.3.1", "known_error": "We have no test on bands as narrow as its holes', whose masses depend strongly on the functional, and whose real carriers often hop as small polarons, while in our tests the electrons' masses of 12 semiconductors were 8% off HSE06's."}, "notes": ["The distance to the next band is the least at one k-point, among the states within 0.1 eV of the edge.", "A density-of-states mass gives the effective density of states at 300 K, and can lie under the conductivity mass where a band isn't parabolic.", "Values are capped at 50 mₑ. A heavier mass is only rough, and the interpolation's noise can make it far too light.", "The remaining notes are on the crystal's structure and ground state.", "The gap of a halide in r²SCAN is typically 25 to 35% too narrow, by our tests."], "structure": {"cell": {"a": 11.094}, "sites": [["Rb", "24d", 0, 0.25, 0.25], ["Cd", "4a", 0, 0, 0], ["F", "8c", 0.25, 0.25, 0.25], ["F", "24e", 0.2042, 0, 0]], "relaxed_in": "r²SCAN", "starting_structure": "a calculated one, made by putting other elements into a structure from the Materials Project or the Crystallography Open Database and relaxing it with the learned potential PET-OMat"}, "values": {"electron_mass_mₑ": 0.57, "electron_density_of_states_mass_mₑ": 0.57, "effective_density_of_conduction_states_at_300_K_per_cm3": 1.1e+19, "conduction_bottom_at": "Γ", "distance_to_the_next_conduction_band_eV": 2.09, "hole_mass_mₑ": "over 50", "hole_density_of_states_mass_mₑ": 44, "effective_density_of_valence_states_at_300_K_per_cm3": 7.4e+21, "valence_top_at": "X", "distance_to_the_next_valence_band_eV": 0.0}, "ground_state": {"method": "r²SCAN", "program": "dft", "energy_above_hull_meV_per_atom": 14, "magnetic_order": "none"}, "notes_on_the_results": {"notes": ["Holes, whose edge lies at X: 210 mₑ in all directions. Their density-of-states mass, with all bands and valleys, is 44.5 mₑ. At the edge's own wavevector, the next band lies 0.02 eV lower. Among the states within 0.1 eV of the edge, that vertical distance falls to zero."]}, "run_times": {"this_property": ["r²SCAN single point with band energies, 3 runs (15 atoms, 3×3×3 k-mesh): from 5 s (bands at 1 k-point) to 11 s (bands at 24 k-points) on 4 vCPUs (Intel Xeon), summing to 23 s.", "r²SCAN single point with band energies, 3 runs (15 atoms, 3×3×3 k-mesh): from 6 s (bands at 54 k-points) to 19 s (bands at 320 k-points) on 16 vCPUs (AMD EPYC), summing to 38 s.", "BoltzTraP2, band interpolation and Boltzmann transport (15 atoms, 6 bands, 54 irreducible k-points): 5 s on 4 vCPUs (Intel Xeon).", "Together these used 12 vCPU-minutes."]}}